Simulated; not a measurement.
{"formula": "Ag6Cu3F14", "space_group": "P1", "property": "orbital make-up of the electronic states", "method": {"name": "r²SCAN+U (U = 3 eV on Cu), with Löwdin's projections of the states", "program": "our DFT code", "known_error": "In our tests on eleven compounds of Cr to Ni, VASP's U, which acts on other orbitals than our DFT code's, gave the d states 1 to 9 points more of the valence edge, in one made the lowest empty state another band's, and moved the d states' centre up by up to 0.4 eV and the anion's p down by up to 0.6 in the five where those were compared, while another choice of orbitals often changes a share by 10 to 60% of itself."}, "notes": ["Our DFT code projects the states on free atoms' orbitals, made orthogonal by Löwdin's method, and our own script averages over energy, so counts and shares are approximate.", "The remaining notes are on the crystal's structure and ground state.", "r²SCAN+U can choose the wrong magnetic order, or give one to a crystal that really has none.", "With a U, an order of the d orbitals can distort a crystal far more than it really does."], "caution": "The crystal's structure or ground state is in some doubt; see the notes after the results.", "structure": {"cell": {"a": 5.38, "b": 7.723, "c": 8.264, "alpha": 65.7, "beta": 89.7, "gamma": 88.37}, "sites": [["Ag", "1a", 0, 0, 0], ["Ag", "1a", 0.006, 0.4601, 0.5929], ["Ag", "1a", 0.018, 0.058, 0.4406], ["Ag", "1a", 0.4003, 0.2378, 0.0256], ["Ag", "1a", 0.5185, 0.5019, 0.2601], ["Ag", "1a", 0.5567, 0.6542, 0.769], ["Cu", "1a", 0.0205, 0.5868, 0.0282], ["Cu", "1a", 0.5469, 0.0926, 0.7011], ["Cu", "1a", 0.5574, 0.8384, 0.37], ["F", "1a", 0.1641, 0.5124, 0.854], ["F", "1a", 0.209, 0.3319, 0.2676], ["F", "1a", 0.2227, 0.1903, 0.7234], ["F", "1a", 0.2607, 0.9421, 0.2433], ["F", "1a", 0.3139, 0.7165, 0.0346], ["F", "1a", 0.4007, 0.9552, 0.5801], ["F", "1a", 0.4137, 0.6021, 0.5047], ["F", "1a", 0.6958, 0.2317, 0.8151], ["F", "1a", 0.7251, 0.0587, 0.2257], ["F", "1a", 0.7363, 0.2909, 0.466], ["F", "1a", 0.7399, 0.4511, 0.0242], ["F", "1a", 0.8165, 0.9047, 0.7806], ["F", "1a", 0.8498, 0.6765, 0.1883], ["F", "1a", 0.8576, 0.7534, 0.5114]], "relaxed_in": "r²SCAN+U (U = 3 eV on Cu)", "starting_structure": "a calculated one from the Alexandria database"}, "values": {"filled_shells": null, "shares_at_the_fermi_level_percent": null}, "ground_state": {"method": "r²SCAN+U", "program": "our DFT code", "energy_above_hull_meV_per_atom": 47, "magnetic_order": "ferromagnetic", "kind_of_order_is_decided_in_this_method": false}, "notes_on_the_results": {"notes": ["A run for this analysis departs from the ground state's: a moment differs by 0.48 μB. So one of the two isn't converged, or they are in different states. For that reason its figures, which follow, don't count as the crystal's values. Filled states per atom, of the shells that this analysis covers, with their centre, and in brackets their mean energies around the 10% and the 90% mark: Ag 4d, 9.7 electrons at −1.52 eV (−4.04 to −0.44); Cu 3d, 9.1 electrons at −3.77 eV (−6.14 to −1.96); F 2p, 5.7 electrons at −3.91 eV (−5.67 to −1.47). Energies are from the Fermi level, and states are counted down to −12 eV. A shell may have gaps between its marks, and a little weight in a distant band can pull either one far out. The U lowers the filled states of the shell that it acts on and raises the empty ones, so these figures depend on its size.", "A run for this analysis departs from the ground state's: a moment differs by 0.48 μB. So one of the two isn't converged, or they are in different states. For that reason its figures, which follow, don't count as the crystal's values. States at the Fermi level, per eV and per atom of each element: Ag 4d 0.802, Cu 3d 0.023 and F 2p 0.138. So the states there are 69% Ag 4d, 1% Cu 3d, 28% F 2p and 2% in other orbitals. All the states, of both spins, per eV and atom: 0.301 at the Fermi level. Below it they average 0.637 over 0.3 eV and 1.280 over 1.5 eV, and above it 0.211 and 0.058. Within 1.5 eV of the Fermi level, and averaged over about 0.1 eV, that density is highest (1.73) at −1.00 eV, and stays above half of that from −1.78 to −0.23 eV, which reaches beyond those 1.5 eV. It is lowest (0.000) at +1.20 eV. The U lowers the filled states of the shell that it acts on and raises the empty ones, so these figures depend on its size.", "The remaining notes are on the crystal's structure and ground state.", "The crystal's relaxation began in space group P3 with 23 atoms in the primitive cell, and didn't keep that symmetry.", "The magnetic order is undecided, since the lowest states are too close to rank with confidence.", "The electrons with a U may settle in several states, and this is the lowest that a search found in this cell.", "The crystal comes out as a metal with its U, which suits insulators: a U favours moments, and an order of charges or orbitals that would open a gap can be missed."]}, "run_times": {"this_property": ["Our DFT code, r²SCAN+U single point with density of states (23 atoms, 175 k-points, 1,080-point k-mesh for the density of states, spin-polarised): 12 min on 16 vCPUs (AMD EPYC).", "Our DFT code, r²SCAN+U single point with density of states (23 atoms, 560 k-points, 1,080-point k-mesh for the density of states, spin-polarised): 11 min on 32 vCPUs (AMD EPYC).", "Together these used 9.1 vCPU-hours."]}}